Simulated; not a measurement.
{"material": "amorphous Si₄₈Te₅₂", "nominal_atomic_percent": {"Si": 48.0, "Te": 52.0}, "how_its_cells_were_made": "A learned potential (a NEP) cooled 6 melts of about 100 atoms (starting temperature 1200 K) at 0.7 K/ps, under 0.3 GPa, and another, PET-MAD, annealed them. VASP, in r²SCAN+rVV10 without spin, then relaxed each glass's atoms and volume at 0 K. The melts were cooled under a load, which was chosen to bring six trial glasses near their measured densities. So fast a quench leaves more disorder than a real glass has, and the composition may really crystallise or unmix.", "cell": "Number 2 of 6. One cell's values scatter about the glass's.", "atoms_in_the_cell": {"Si": 48, "Te": 52}, "structure": {"method": "A learned potential's quench, last relaxed in r²SCAN+rVV10 by our DFT code.", "cubic_cell_side_angstrom": 14.736, "positions_angstrom": {"Si": [[5.33, 8.69, 3.34], [14.45, 14.08, 9.36], [10.0, 10.83, 7.08], [0.68, 6.23, 10.05], [4.89, 10.22, 1.52], [3.03, 11.97, 13.19], [13.17, 5.65, 9.6], [9.94, 6.3, 14.21], [13.4, 11.84, 6.31], [1.01, 2.63, 10.96], [7.53, 5.61, 2.88], [8.03, 10.47, 14.15], [11.13, 5.43, 2.12], [2.08, 4.32, 9.68], [8.37, 7.18, 12.68], [7.77, 13.19, 1.25], [9.62, 1.03, 13.69], [14.47, 13.86, 7.01], [1.63, 0.42, 10.28], [14.41, 9.82, 5.65], [1.68, 1.26, 14.22], [10.02, 12.85, 5.92], [9.91, 3.93, 10.92], [1.29, 10.5, 3.11], [12.61, 0.49, 10.21], [8.69, 0.62, 1.15], [14.2, 7.98, 7.1], [7.96, 8.54, 6.33], [9.54, 13.78, 12.41], [8.71, 4.92, 4.78], [9.35, 0.97, 4.88], [13.47, 2.63, 10.41], [2.56, 5.96, 5.23], [2.59, 9.73, 1.31], [3.17, 3.85, 7.63], [3.84, 6.82, 3.37], [6.08, 7.17, 13.32], [3.2, 0.21, 8.53], [10.79, 0.18, 6.65], [10.55, 0.65, 8.98], [5.48, 12.56, 1.64], [12.73, 14.6, 12.48], [2.4, 13.1, 11.17], [12.11, 5.6, 13.44], [3.82, 13.4, 0.15], [12.19, 4.37, 11.39], [5.92, 9.36, 14.29], [2.53, 13.95, 2.11]], "Te": [[4.51, 7.38, 11.26], [10.1, 9.19, 5.16], [5.25, 4.68, 3.33], [12.08, 11.33, 8.43], [1.72, 1.61, 1.97], [2.53, 7.19, 1.22], [7.61, 8.05, 2.44], [7.58, 2.71, 5.29], [1.23, 8.38, 8.83], [2.2, 10.04, 5.44], [4.9, 2.03, 8.25], [6.52, 1.65, 1.34], [11.84, 12.17, 4.33], [10.67, 1.11, 2.71], [8.92, 4.44, 0.99], [4.04, 6.19, 7.26], [4.89, 10.51, 12.21], [13.68, 3.65, 8.1], [1.18, 3.52, 13.34], [9.4, 9.49, 12.28], [11.99, 7.36, 8.18], [2.06, 14.52, 6.28], [13.86, 9.22, 3.24], [0.4, 12.83, 2.75], [0.33, 11.79, 10.28], [13.23, 4.78, 0.89], [10.82, 7.85, 1.3], [11.23, 4.97, 4.59], [5.86, 9.77, 5.57], [7.33, 12.86, 13.37], [8.76, 13.88, 9.99], [11.57, 12.41, 12.95], [2.38, 3.37, 5.24], [7.82, 6.07, 6.83], [9.66, 2.98, 8.61], [9.26, 11.13, 1.52], [4.39, 12.94, 9.51], [0.23, 14.0, 13.51], [8.78, 6.16, 10.42], [13.08, 0.89, 5.84], [4.04, 0.77, 13.5], [8.27, 2.81, 12.53], [4.41, 4.61, 10.75], [4.36, 13.35, 3.76], [1.21, 10.44, 14.05], [5.83, 4.99, 14.32], [13.05, 7.86, 12.69], [0.91, 6.96, 12.47], [7.93, 13.59, 4.72], [12.02, 1.76, 13.97], [8.16, 9.86, 8.49], [0.04, 6.09, 5.53]]}}, "density": {"method": "The volume that VASP's r²SCAN+rVV10 gave after the learned potential's quench.", "known_error": "It was about 4% under the measured density in 32 chalcogenide glasses and films.", "g_per_cm3": 4.14}, "thermal_conductivity": {"method": "Calculated by the harmonic theory of Allen and Feldman, in r²SCAN+rVV10 without spin, by our plane-wave PAW DFT code. That relaxed the cell's atoms again at its volume, to 0.003 eV/Å, and found its force constants by perturbation theory, at 300 eV and Γ. They were interpolated to 4×4×4 wavevectors, with the long-ranged forces of the Born charges. A mode's diffusivity sums its couplings to the others by the heat flux, and we gave that sum's delta function a Gaussian's standard deviation of 0.44 meV, which is four spacings of the lower half of the modes. The modes have Bose–Einstein statistics, and the structure is frozen at every temperature. Anharmonicity, the long free paths of sound waves, any electrons' heat and a film's interfaces are left out.", "known_error": "It usually reads low, and it failed its check on changes. For about 35 chalcogenide glasses and films at room temperature, it gave a median of about 0.75 of the measured value, and 0.6 to 1.15 for eight in ten. Most bulk selenides read about 0.7, as did Ge₂Sb₂Te₅, the best-measured film, while one laboratory's films and two Te-rich glasses mostly read high. It followed the changes among bulk Ge–Ga–Se glasses, but among like tellurides it did worse than assuming none. Other temperatures are unchecked, and many such glasses soften or crystallise below 600 K.", "at_300_k_w_per_m_k": 0.147, "along_x_y_and_z_at_300_k_w_per_m_k": [0.131, 0.173, 0.136], "by_temperature_w_per_m_k": {"100 K": 0.123, "150 K": 0.134, "200 K": 0.141, "250 K": 0.144, "300 K": 0.147, "400 K": 0.149, "500 K": 0.15, "600 K": 0.151}}, "dielectric_response": {"method": "Perturbation theory in r²SCAN+rVV10 by our DFT code, on one shifted k-point, with the ions' part from the harmonic modes at Γ. One soft mode can dominate that part in a cell.", "known_error": "These weren't checked against measurements, and defect levels in a quenched cell's gap can inflate them. In 99 chalcogenide cells the electronic constant was a median 6% above that of a method in VASP, and the static one 9%.", "electronic_dielectric_constant": 9.56, "static_dielectric_constant": 12.1, "mean_born_charges_e": {"Si": 1.16, "Te": -1.07}}, "run_times": ["r²SCAN+rVV10 relaxation, perturbation theory with a field and Allen–Feldman sums in our DFT code (100 atoms): 751 s on 16 vCPUs (AMD EPYC)."]}